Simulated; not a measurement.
{"film": "amorphous Nb₂O₅", "guest": "V", "method": "Plane-wave PAW DFT in our DFT code, at Γ, in fixed periodic cells with one added atom of the guest. Many starts were proposed by a learned potential, and r²SCAN found every structure here, with a cutoff of 330 eV, coarse grids and a held total spin. Energies are single points at those structures, with a free spin and the program's search for lower electronic states, in r²SCAN, r²SCAN+rVV10 and PBEsol at 570 eV, and in HSE06 and DD-PBE0 at 510 eV. (The cutoffs are smooth, and the program's warnings quote their upper ends, 10% higher.) Another method may prefer another site, spin or path than r²SCAN's. DD-PBE0 is PBE0 with 1/ε∞ of exact exchange, here 0.21. A full shell with a wide gap was tested for a magnetic state only in r²SCAN. There is no spin–orbit coupling, and no thermal or zero-point term. A cell's highest filled and lowest empty Kohn–Sham levels are given where they lie at the guest, shifted for its images, which can put them outside the gap.", "cells": "The film is modelled by 6 periodic cells, with no surface, which were chosen from 8 for a low energy and a wide gap. First the learned potential PET-MAD-S 1.6 quenched them from the melt at a median rate of about 60 K/ps, with springs to keep hot anions from pairing. r²SCAN, in an earlier build of our DFT code, then aged each by keeping whichever of over 100 local disturbances lowered it, and r²SCAN+rVV10 relaxed it to zero stress. This record uses 2 of them.", "check_against_measurements": "We found no measured energy of solution or charge level to check these against. Ten ions' bonds in silica, two silicate glasses and As₂Se₃ were a mean of 3.7% from those in X-ray absorption, and mostly too long, which missed our mark of 3%. The measured ions have compensating charges nearby, which these lack, and six are in a glass of another composition.", "known_errors": "Cells scatter by a median 0.14 eV, and in 10 trials another seed's first search moved the stablest energy by a mean of 0.15 eV (each about 6% of a typical one), and at worst by 0.65 eV. In cells four times as large, 9 energies at charge +1 moved by a mean of 0.02 eV (about 1%), 16 at +2 by 0.10 eV (2%), and 10 at higher charges by 0.25 eV (5%), and at worst by 0.53 eV. About a tenth of charged sites have a potential that is centred away from the guest, and can be further off. VASP's r²SCAN, at the same structures, differed from 21 energies of solution by a mean of 0.04 eV (1.5%). A search twice as hard found a site over 0.1 eV lower for 16 of 81 charges, and ended that much higher for 3. Real films have rarer and deeper sites, and other defects, than a few small cells do, and their density may differ.", "film_alone": {"atoms_in_a_cell": {"Nb": 30, "O": 75}, "density_g_per_cm3": 4.68, "r²SCAN_permittivity_at_Γ_as_a_median_of_three_cells": {"static": 28.26, "optical": 4.8}, "gap_at_Γ_eV": {"r²SCAN": 3.12, "r²SCAN+rVV10": 3.12, "PBEsol": 2.72, "HSE06": 4.12, "DD-PBE0": 4.53}}, "definitions": "An energy of solution is that of moving one atom from its own crystal (bcc V, relaxed in each semilocal method on a dense mesh), or from the vacuum, to the lowest site found in a cell. Any electrons go to or from the middle of that method's gap. A real contact sets another Fermi level, and each eV higher adds the charge × 1 eV, so a negative energy needn't mean that the metal dissolves. A charge is the whole cell's, and needn't be the guest's oxidation state. Its images are corrected by Kumagai and Oba's scheme. Charges from 0 to +5 were tried. A learned potential relaxed over 100 starts in a cell, in its voids and its bonds, and at each charge r²SCAN relaxed the lowest few and some others. In cell 1 r²SCAN also started from low sites found there for Pt, Mo and Ni. In cell 2 r²SCAN also started from low sites found there for Ta, Fe and Mo. The guest replaces no atom, so a slow reaction with the film could end lower. A charge has values only if r²SCAN leaves no loose electron, hole or spin in the film in at least half of the cells, though the film's own bonds may take up or give a pair of electrons. A level under 0 or over the gap lies in a band. Two of the film's atoms count as bonded up to 0.33 Å over their covalent radii's sum, unless both are Si, Ge, B or P and they share two or more N, O or C neighbours. A bond is listed as broken or made only if their distance also changes by over 0.5 Å, and a metal's contacts with metals, Si or Ge aren't listed.", "stablest_charge_at_mid-gap": {"r²SCAN": "+5", "r²SCAN+rVV10": "+5", "PBEsol": "+5", "HSE06": "+5", "DD-PBE0": "+5"}, "its_mean_energy_of_solution_eV": {"from_its_crystal": {"r²SCAN": -6.81, "r²SCAN+rVV10": -6.92, "PBEsol": -6.23}, "from_the_free_atom": {"r²SCAN": -11.46, "r²SCAN+rVV10": -11.83, "PBEsol": -12.21, "HSE06": -11.11, "DD-PBE0": -11.16}}, "references'_moments_μB": {"the_free_atom": 5.0}, "mean_charge_levels_over_the_valence_edge_eV": {"r²SCAN": {"+5/+4": 2.2, "+4/+3": 2.21}, "r²SCAN+rVV10": {"+5/+3": 2.21}, "PBEsol": {"+5/+4": 2.19, "+4/+3": 2.29}, "HSE06": {"+5/+4": 2.36, "+4/+3": 2.67}, "DD-PBE0": {"+5/+4": 2.67, "+4/+3": 2.92}}, "methods_agree_on": {"the_stablest_charge": true, "the_sign_from_its_crystal": true, "the_sign_from_the_free_atom": true}, "by_charge": {"+3": {"mean_from_its_crystal_eV": {"r²SCAN": -5.52, "r²SCAN+rVV10": -5.63, "PBEsol": -4.48}, "mean_from_the_free_atom_eV": {"r²SCAN": -10.17, "r²SCAN+rVV10": -10.54, "PBEsol": -10.46, "HSE06": -10.2, "DD-PBE0": -10.1}, "r²SCAN_lowest_sites": {"cell 1": {"from_its_crystal_eV": -5.72, "charge_correction_in_that_eV": 0.24, "film's_bonds_changed": {"broken": {"Nb–O": 22}, "made": {"Nb–O": 21}}, "neighbours_Å": "O 1.82, O 1.89, O 1.96, O 2.00, O 2.25, O 2.28", "guest's_Bader_charge_e": 2.0, "cell's_moment_μB": 2.0, "guest's_Hirshfeld_moment_μB": 1.65, "highest_filled_level": {"over_the_film's_valence_edge_eV": 2.03, "share_on_the_guest": 0.7}, "atoms_within_3.6_Å_of_the_guest_xyz": "O -1.62 -0.67 0.49; O 0.32 0.72 1.72; O -0.90 1.42 -1.01; O 0.56 -0.49 -1.86; O 2.03 0.93 -0.34; O 1.28 -1.58 1.02; Nb 2.01 0.03 2.26; O -1.05 -2.69 -1.43; Nb 2.59 -0.23 -2.11; Nb 1.99 2.79 -0.87; Nb 0.28 -2.28 -2.70"}, "cell 2": {"from_its_crystal_eV": -5.32, "charge_correction_in_that_eV": 0.4, "film's_bonds_changed": {"broken": {"Nb–O": 3}, "made": {"Nb–O": 6}}, "neighbours_Å": "O 1.90, O 1.91, O 1.94, O 1.98, O 2.09, O 2.54", "guest's_Bader_charge_e": 1.92, "cell's_moment_μB": 2.0, "guest's_Hirshfeld_moment_μB": 1.7, "highest_filled_level": {"over_the_film's_valence_edge_eV": 1.78, "share_on_the_guest": 0.71}, "atoms_within_3.6_Å_of_the_guest_xyz": "O -0.06 -1.86 0.38; O 0.87 1.30 1.10; O 0.05 -0.06 -1.93; O -1.92 -0.37 -0.27; O 2.01 -0.52 -0.28; O -0.96 -0.47 2.30; Nb -1.89 -0.23 -2.19; Nb -1.87 -2.09 1.09; Nb 2.82 0.43 1.15; O -1.53 2.13 1.62; Nb -0.09 1.22 2.90; Nb 1.95 -1.08 -2.26; O 1.09 -2.72 -1.75"}}}, "+4": {"mean_from_its_crystal_eV": {"r²SCAN": -6.17, "r²SCAN+rVV10": -6.27, "PBEsol": -5.41}, "mean_from_the_free_atom_eV": {"r²SCAN": -10.82, "r²SCAN+rVV10": -11.18, "PBEsol": -11.39, "HSE06": -10.81, "DD-PBE0": -10.76}, "r²SCAN_lowest_sites": {"cell 1": {"from_its_crystal_eV": -6.48, "charge_correction_in_that_eV": 0.47, "film's_bonds_changed": {"broken": {"Nb–O": 21}, "made": {"Nb–O": 21}}, "neighbours_Å": "O 1.74, O 1.77, O 1.83, O 1.90, O 2.38, O 2.50", "guest's_Bader_charge_e": 2.2, "cell's_moment_μB": 1.0, "guest's_Hirshfeld_moment_μB": 0.84, "highest_filled_level": {"over_the_film's_valence_edge_eV": 1.5, "share_on_the_guest": 0.61}, "lowest_empty_level": {"over_the_film's_valence_edge_eV": 2.54, "share_on_the_guest": 0.55}, "atoms_within_3.6_Å_of_the_guest_xyz": "O 0.39 0.57 1.59; O -1.52 -0.79 0.44; O -0.77 1.34 -0.98; O 0.71 -0.69 -1.62; O 2.22 0.81 -0.27; O 1.44 -1.75 1.04; Nb 2.19 -0.19 2.20; O -1.00 -2.85 -1.39; Nb 2.73 -0.37 -2.03; Nb 2.16 2.65 -0.84; Nb -1.15 2.32 -2.47; Nb -3.18 -1.03 1.33"}, "cell 2": {"from_its_crystal_eV": -5.85, "charge_correction_in_that_eV": 0.68, "film's_bonds_changed": {"broken": {"Nb–O": 3}, "made": {"Nb–O": 5}}, "neighbours_Å": "O 1.76, O 1.82, O 1.85, O 1.92, O 1.99", "guest's_Bader_charge_e": 2.14, "cell's_moment_μB": 1.0, "guest's_Hirshfeld_moment_μB": 0.91, "highest_filled_level": {"over_the_film's_valence_edge_eV": 1.07, "share_on_the_guest": 0.73}, "lowest_empty_level": {"over_the_film's_valence_edge_eV": 2.33, "share_on_the_guest": 0.63}, "atoms_within_3.6_Å_of_the_guest_xyz": "O 0.59 1.24 1.09; O -0.02 -0.03 -1.82; O -0.10 -1.74 0.63; O -1.89 -0.28 -0.12; O 1.91 -0.50 -0.19; O -1.22 -0.48 2.57; Nb -2.03 -0.18 -2.06; Nb 2.69 0.39 1.33; Nb -1.93 -2.02 1.33; Nb 1.91 -1.09 -2.19; O 0.97 -2.65 -1.56; O -1.70 2.16 1.80; Nb -0.28 1.23 3.04; O 1.56 0.22 3.10; O 2.53 0.75 -2.43"}}}, "+5": {"mean_from_its_crystal_eV": {"r²SCAN": -6.81, "r²SCAN+rVV10": -6.92, "PBEsol": -6.23}, "mean_from_the_free_atom_eV": {"r²SCAN": -11.46, "r²SCAN+rVV10": -11.83, "PBEsol": -12.21, "HSE06": -11.11, "DD-PBE0": -11.16}, "r²SCAN_lowest_sites": {"cell 1": {"from_its_crystal_eV": -7.31, "charge_correction_in_that_eV": 0.67, "film's_bonds_changed": {"broken": {"Nb–O": 20}, "made": {"Nb–O": 21}}, "neighbours_Å": "O 1.64, O 1.69, O 1.74, O 1.83, O 2.71", "guest's_Bader_charge_e": 2.32, "cell's_moment_μB": 0, "atoms_within_3.6_Å_of_the_guest_xyz": "O -1.37 -0.82 0.37; O -0.51 1.41 -0.77; O 0.64 0.36 1.58; O 0.90 -0.76 -1.40; O 2.61 0.73 -0.13; O 1.83 -2.00 1.20; O -0.78 -2.96 -1.21; Nb 2.39 -0.35 2.28; O -2.29 0.40 2.56; O -1.88 2.73 1.24; Nb 3.00 -0.44 -1.85; Nb -0.93 2.38 -2.47; O -1.56 0.67 -3.13; Nb 0.62 -2.57 -2.42; Nb 2.44 2.55 -0.68"}, "cell 2": {"from_its_crystal_eV": -6.3, "charge_correction_in_that_eV": 0.92, "film's_bonds_changed": {"broken": {"Nb–O": 11}, "made": {"Nb–O": 12}}, "neighbours_Å": "O 1.69, O 1.71, O 1.74, O 1.76", "guest's_Bader_charge_e": 2.32, "cell's_moment_μB": 0, "lowest_empty_level": {"over_the_film's_valence_edge_eV": 2.17, "share_on_the_guest": 0.56}, "atoms_within_3.6_Å_of_the_guest_xyz": "O 0.36 -1.09 1.24; O -0.31 1.54 0.66; O 1.50 0.08 -0.87; O -1.45 -0.85 -0.50; O 0.01 -2.65 -1.28; Nb -1.02 -2.88 0.27; O -1.12 0.01 -2.86; O 2.01 0.61 2.66; O 3.01 -1.23 1.04; Nb -1.38 -1.85 -2.56; Nb 1.92 -1.14 2.64; Nb 3.45 0.09 -0.49; Nb 0.32 3.40 0.82"}}}}, "charges_with_no_value": {"0": "In r²SCAN an electron lies in the film, away from the guest, in most or all of the cells.", "+1": "In r²SCAN an electron lies in the film, away from the guest, in most or all of the cells.", "+2": "In r²SCAN an electron lies in the film, away from the guest, in most or all of the cells."}, "doubts": ["Some of these results are doubtful; see the notes after them."], "notes_on_the_results": {"doubts": ["At charge +3 in cell 2, the film ends 0.32 eV lower in r²SCAN once the guest is taken out again, and that gain isn't counted.", "At charge +4 in cell 2, the film ends 0.32 eV lower in r²SCAN once the guest is taken out again, and that gain isn't counted."]}, "run_times": ["the guest's starting places, by geometry alone, 2 runs: 5 to 7 s each on 4 vCPUs (AMD EPYC 9755).", "relaxations with a learned potential, and not DFT, 24 runs (106 atoms): 3 to 17 s each on one shared H100.", "relaxations at each charge, in r²SCAN at the searches' cutoff, in our DFT code, 2 runs (106 atoms): 173 to 194 s each on one H100.", "relaxations at each charge, in r²SCAN at the searches' cutoff, in our DFT code, 10 runs (106 atoms): 239 to 1,645 s each on 4 vCPUs (AMD EPYC 9755).", "single points in r²SCAN, then r²SCAN+rVV10, then PBEsol, with the search for lower states, in our DFT code, 10 runs (105 to 106 atoms): 90 to 430 s each on 8 vCPUs (AMD EPYC, AMD EPYC 9755, Intel Xeon).", "single points in HSE06, then DD-PBE0, with the search for lower states, in our DFT code, 2 runs (105 atoms): 14 to 19 s each on one H200.", "relaxations of the film with the guest taken out, in r²SCAN at the searches' cutoff, in our DFT code, 6 runs (105 atoms): 372 to 742 s each on 4 vCPUs (AMD EPYC 9755).", "single points in r²SCAN, with the search for lower states, in our DFT code, 6 runs (105 atoms): 82 to 465 s each on 8 vCPUs (AMD EPYC 9755).", "single points in HSE06, then DD-PBE0, with the search for lower states, in our DFT code, 8 runs (106 atoms): 16 to 69 s each on one H100.", "the free atom in r²SCAN, in our DFT code (1 atoms): 92 s on 8 vCPUs (AMD EPYC).", "the free atom in r²SCAN+rVV10, in our DFT code (1 atoms): 97 s on 8 vCPUs (AMD EPYC).", "the free atom in PBEsol, in our DFT code (1 atoms): 85 s on 8 vCPUs (AMD EPYC).", "the free atom in HSE06, in our DFT code (1 atoms): 114 s on 8 vCPUs (AMD EPYC).", "the free atom in DD-PBE0, in our DFT code (1 atoms): 245 s on 8 vCPUs (AMD EPYC 9755).", "the guest's own crystal, relaxed in r²SCAN, in our DFT code (1 atoms): 15 s on 8 vCPUs (AMD EPYC).", "the guest's own crystal, relaxed in r²SCAN+rVV10, in our DFT code (1 atoms): 14 s on 8 vCPUs (AMD EPYC).", "the guest's own crystal, relaxed in PBEsol, in our DFT code (1 atoms): 9 s on 8 vCPUs (AMD EPYC)."]}